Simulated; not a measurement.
{"subject": "Diffusion of Cl in place of Ti, with one Ti vacancy, along the (131) twin boundary of TiSi2 (C54)", "series": ["Vacancies, alone or with a guest, diffusing along the (131) twin boundary of TiSi2 (C54), in which the moving element changes", "Diffusion of Cl in place of Ti, with one Ti vacancy, along grain boundaries of TiSi2 (C54), in which the boundary changes"], "method": "Plane-wave PAW r²SCAN, at a cutoff of 360 eV, with no spin–orbit coupling, zero-point energy, tunnelling or entropy. The periodic cell has 144 sites and one defect, 8.3 Å from its images. Its size is fixed, as are the atoms at its second boundary, 13.7 Å away. The perfect crystal's cell has 96 sites, and meshes that are about as dense. The perfect crystal's lowest form was also relaxed in r²SCAN in a cell of 384 sites. That changes its lowest energy by -0.21 eV in r²SCAN, and the segregation energies count from there. PBEsol and RPBE take r²SCAN's change. The perfect crystal's barriers are still the smaller cell's. A learned potential proposed the defect's forms and the hops between them, some of several atoms at once, within about 4.5 Å of the boundary. An optimiser of ours then relaxed on r²SCAN's forces the forms that might be lowest, and the forms and saddles of the lowest routes, aiming at 0.03 eV/Å, on 5 k-points and with a Gaussian smearing of 0.25 eV. Those runs had no spin. It passed by those of the host's hops that the potential, corrected by the case's DFT results, put about 0.3 eV or more under their route's top. For some lesser hop it found only a path that stays under the route's top, and no saddle. Hops in which atoms pass from site to site in a ring round the cell, or that take an antisite about half its width from the rest of the defect, were left out. Each relaxed hop was traced from end to end, in steps that move no atom by more than about 1 Å, so a short one may have no points but its ends and its top. No frequencies were calculated. Each energy is a single point on 27 k-points, with a search for lower electronic states, extrapolated from a smearing of 0.15 eV. There the program solves a few k-points and interpolates to the rest, and the search's trials take a coarser mesh. The other methods are such single points on r²SCAN's deciding structures, on 27 k-points, scaled to their own volume of TiSi2: PBEsol (390 eV, lengths × 0.996) and RPBE (390 eV, lengths × 1.0114). Lengths, charges and moments are r²SCAN's. A route is a chain of hops that carries Cl on without end, at least partly along the named direction, and its migration barrier is its highest point over that defect's lowest form. A guest and its vacancy or extra atom travel together, within about half the cell's width, so routes on which they part are left out. Of the host's atoms only Ti was sent from site to site, so forms and routes with antisites weren't sought, though any that turned up count. They could raise or lower the barrier. Each migration barrier counts from the lowest state in its own cell, so where the boundary binds the mover it can have a higher one than the crystal and still carry more.", "known_errors": "In random cases without a gap, a second search, twice as hard and on another potential, changed the easiest direction's value by 0.03 eV on average (2% of the mean value), and by over 0.1 eV in 4 of 32, and the other direction's by 0.02 eV on average (1% of the mean value), and by over 0.1 eV in 3 of 32. In tests, mostly of metals' grain boundaries, a new search in a cell of about twice the area changed the easiest direction's value by 0.15 eV on average (8% of the mean value), and by over 0.1 eV in 7 of 12, and the other direction's by 0.13 eV on average (6% of the mean value), and by over 0.1 eV in 3 of 11. One ordered boundary or interface at 0 K isn't a real one, which is more disordered and has many routes. ", "lab_check": "Too few measurements could be compared to pass or fail our migration barriers in conducting compounds. The mean error of r²SCAN was 1.56 eV for 3 loosely measured activation energies of guests in films of TiN (205% of their size, with all of ours too high). Such measurements disagree widely, and a film may have open gaps between its grains.", "clean_boundary": {"method": "r²SCAN", "crystal": "C54", "disorientation_deg": 66.71, "energy_J_m2": 0.543, "excess_volume_A": -0.03, "work_of_separation_J_m2": 3.09, "roomiest_hole_radius_A": 1.89, "roomiest_hole_radius_in_the_bulk_A": 1.74, "repeat_in_coincidence_cells": 1, "found_by": "A search of 1,175 trials on interatomic potentials, ranked by the learned PET-MAD, varied the grains' slide, the boundary's number of atoms and its repeat, at the crystal's composition. r²SCAN relaxed the lowest candidates, and this is the lowest of those that ended soundly, or the simplest that ties with it."}, "doubts": ["At the boundary a lone Ti vacancy's lowest route passes through antisites in r²SCAN. Those weren't sought systematically beside the guest, so the guest's barrier may be too high, and its values don't compare with that vacancy's.", "Some of these results are doubtful; see the notes after them."], "in_the_perfect_crystal": [{"defect": "Cl in place of Ti, with one Ti vacancy", "searched": {"PET-MAD": {"starts": 34, "forms": 42, "paths": 395}, "r²SCAN": {"forms": 17, "paths": 4, "further_tops_looked_at": 13}}, "forms": [{"form": "A", "Cl": {"neighbours_A": {"Ti": [2.41, 2.58, 2.72], "Si": [2.78, 2.81, 2.88, 2.9, 3.06, 3.09]}, "next_atom_beyond_those_A": 3.15, "Voronoi_volume_A3": 17.3, "from_the_nearest_Ti_site_A": 2.45, "Bader_charge_e": -0.76}, "antisites": ["Cl on Si, 2.7 Å from the empty site", "Si on Ti, 3.2 Å from the empty site"], "element_of_the_empty_site": "Ti", "emptiest_Ti_site_before_it_was_emptied": {"neighbours_A": {"Si": [2.55, 2.55, 2.55, 2.55, 2.74, 2.74, 2.74, 2.74, 2.78, 2.78], "Ti": [3.19, 3.19, 3.19, 3.19]}, "next_atom_beyond_those_A": 4.18, "Voronoi_volume_A3": 14.0}, "nearest_atom_to_that_site_now_A": 2.39, "Cl_to_that_A": 2.82, "host_atoms_well_off_their_sites": 1, "over_the_lowest_form_eV": {"r²SCAN": 0.0}}, {"form": "B", "Cl": {"neighbours_A": {"Ti": [2.43, 2.62, 2.74, 2.77], "Si": [2.75, 2.8, 2.87, 2.97, 2.99, 3.06]}, "next_atom_beyond_those_A": 3.19, "Voronoi_volume_A3": 16.1, "from_the_nearest_Ti_site_A": 2.48, "Bader_charge_e": -0.78}, "antisites": ["Cl on Si, 6.5 Å from the empty site", "Si on Ti, 4.6 Å from the empty site"], "element_of_the_empty_site": "Ti", "emptiest_Ti_site_before_it_was_emptied": {"neighbours_A": {"Si": [2.55, 2.55, 2.55, 2.55, 2.74, 2.74, 2.74, 2.74, 2.78, 2.78], "Ti": [3.19, 3.19, 3.19, 3.19]}, "next_atom_beyond_those_A": 4.18, "Voronoi_volume_A3": 14.0}, "nearest_atom_to_that_site_now_A": 2.31, "Cl_to_that_A": 6.5, "host_atoms_well_off_their_sites": 1, "over_the_lowest_form_eV": {"r²SCAN": 0.44}}, {"form": "C", "Cl": {"neighbours_A": {"Ti": [2.43, 2.62, 2.7, 2.75], "Si": [2.75, 2.79, 2.91, 2.97, 3.03, 3.06]}, "next_atom_beyond_those_A": 3.2, "Voronoi_volume_A3": 16.1, "from_the_nearest_Ti_site_A": 2.49, "Bader_charge_e": -0.78}, "antisites": ["Cl on Si, 4.2 Å from the empty site", "Si on Ti, 4.8 Å from the empty site"], "element_of_the_empty_site": "Ti", "emptiest_Ti_site_before_it_was_emptied": {"neighbours_A": {"Si": [2.55, 2.55, 2.55, 2.55, 2.74, 2.74, 2.74, 2.74, 2.78, 2.78], "Ti": [3.19, 3.19, 3.19, 3.19]}, "next_atom_beyond_those_A": 4.18, "Voronoi_volume_A3": 14.0}, "nearest_atom_to_that_site_now_A": 2.36, "Cl_to_that_A": 4.2, "host_atoms_well_off_their_sites": 1, "over_the_lowest_form_eV": {"r²SCAN": 0.61}}, {"form": "D", "Cl": {"neighbours_A": {"Si": [2.24, 2.26]}, "next_atom_beyond_those_A": 2.51, "Voronoi_volume_A3": 16.4, "from_the_nearest_Ti_site_A": 1.03, "Bader_charge_e": -0.94}, "emptiest_Ti_site_before_it_was_emptied": {"neighbours_A": {"Si": [2.55, 2.55, 2.55, 2.55, 2.74, 2.74, 2.74, 2.74, 2.78, 2.78], "Ti": [3.19, 3.19, 3.19, 3.19]}, "next_atom_beyond_those_A": 4.18, "Voronoi_volume_A3": 14.0}, "nearest_atom_to_that_site_now_A": 2.2, "Cl_to_that_A": 5.07, "over_the_lowest_form_eV": {"r²SCAN": 1.01}}], "main_hops": [{"hop": 1, "between_forms": ["D", "B"], "atoms_that_move_A": [["Si", 3.41], ["Cl", 1.93]], "Cl_at_the_top": {"neighbours_A": {"Si": [2.28, 2.29], "Ti": [2.5, 2.53]}, "next_atom_beyond_those_A": 3.01, "Voronoi_volume_A3": 16.7, "Bader_charge_e": -0.93}, "top_over_its_two_ends_eV": {"r²SCAN": [2.17, 2.74]}, "top_over_the_lowest_form_eV": {"r²SCAN": 3.18}}, {"hop": 2, "between_forms": ["B", "C"], "atoms_that_move_A": [["Ti", 3.22]], "Ti_at_the_top": {"neighbours_A": {"Si": [2.48, 2.52, 2.56, 2.69, 2.7, 2.74, 2.87, 3.08]}, "next_atom_beyond_those_A": 3.39, "Voronoi_volume_A3": 18.3, "Bader_charge_e": 1.28}, "top_over_its_two_ends_eV": {"r²SCAN": [3.22, 3.05]}, "top_over_the_lowest_form_eV": {"r²SCAN": 3.66}}], "lowest_route_in_any_direction": {"hops_in_a_repeat": 36, "repeat_A": 4.75, "highest_hop": 2, "migration_barrier_eV": {"r²SCAN": 3.66, "PBEsol": 3.9, "RPBE": 3.44}}}], "at_the_boundary": [{"defect": "Cl in place of Ti, with one Ti vacancy", "searched": {"PET-MAD": {"starts": 128, "forms": 297, "paths": 662}, "r²SCAN": {"forms": 34, "paths": 18, "further_tops_looked_at": 14}}, "forms": [{"form": "A", "Cl": {"height_A": 0.37, "neighbours_A": {"Ti": [2.39, 2.69, 2.7, 2.71], "Si": [2.9, 2.93, 2.95, 3.01, 3.09, 3.14, 3.17, 3.18, 3.27]}, "next_atom_beyond_those_A": 4.05, "Voronoi_volume_A3": 17.7, "from_the_nearest_Ti_site_A": 2.34, "Bader_charge_e": -0.77}, "antisites": ["Cl on Si, 2.6 Å from the empty site", "Si on Ti, 4.9 Å from the empty site"], "atoms_between_sites": ["Si"], "element_of_the_empty_site": "Ti", "emptiest_Ti_site_before_it_was_emptied": {"height_A": 0.96, "neighbours_A": {"Si": [2.52, 2.57, 2.57, 2.59, 2.59, 2.65, 2.71, 2.74, 2.77]}, "next_atom_beyond_those_A": 3.11, "Voronoi_volume_A3": 14.2}, "nearest_atom_to_that_site_now_A": 0.46, "Cl_to_that_A": 2.79, "host_atoms_well_off_their_sites": 1, "over_the_lowest_form_eV": {"r²SCAN": 0.0}}, {"form": "B", "Cl": {"height_A": 0.66, "neighbours_A": {"Si": [2.38, 2.58, 2.61], "Ti": [2.48]}, "next_atom_beyond_those_A": 2.96, "Voronoi_volume_A3": 19.2, "from_the_nearest_Ti_site_A": 1.52, "Bader_charge_e": -0.78}, "emptiest_Ti_site_before_it_was_emptied": {"height_A": 0.41, "neighbours_A": {"Si": [2.55, 2.56, 2.6, 2.62, 2.62, 2.66, 2.67, 2.7, 2.74, 2.78], "Ti": [3.14, 3.16, 3.25, 3.25]}, "next_atom_beyond_those_A": 4.14, "Voronoi_volume_A3": 14.0}, "nearest_atom_to_that_site_now_A": 1.75, "Cl_to_that_A": 1.75, "host_atoms_well_off_their_sites": 1, "over_the_lowest_form_eV": {"r²SCAN": 1.03}}, {"form": "C", "Cl": {"height_A": 0.14, "neighbours_A": {"Si": [2.21, 2.54, 2.77], "Ti": [2.64]}, "next_atom_beyond_those_A": 2.99, "Voronoi_volume_A3": 18.9, "from_the_nearest_Ti_site_A": 1.42, "Bader_charge_e": -0.83}, "emptiest_Ti_site_before_it_was_emptied": {"height_A": 1.34, "neighbours_A": {"Si": [2.5, 2.54, 2.55, 2.56, 2.6, 2.63, 2.69, 2.72, 2.78], "Ti": [3.11, 3.13, 3.16, 3.18, 3.25]}, "next_atom_beyond_those_A": 4.08, "Voronoi_volume_A3": 14.0}, "nearest_atom_to_that_site_now_A": 1.78, "Cl_to_that_A": 1.78, "over_the_lowest_form_eV": {"r²SCAN": 1.68}}, {"form": "D", "Cl": {"height_A": 1.82, "neighbours_A": {"Si": [2.26, 2.66, 2.74, 2.74, 2.86], "Ti": [2.45]}, "next_atom_beyond_those_A": 3.02, "Voronoi_volume_A3": 16.7, "from_the_nearest_Ti_site_A": 0.93, "Bader_charge_e": -0.83}, "emptiest_Ti_site_before_it_was_emptied": {"height_A": 0.41, "neighbours_A": {"Si": [2.55, 2.56, 2.6, 2.62, 2.62, 2.66, 2.67, 2.7, 2.74, 2.78], "Ti": [3.14, 3.16, 3.25, 3.25]}, "next_atom_beyond_those_A": 4.14, "Voronoi_volume_A3": 14.0}, "nearest_atom_to_that_site_now_A": 1.83, "Cl_to_that_A": 4.36, "over_the_lowest_form_eV": {"r²SCAN": 2.87}}, {"form": "E", "Cl": {"height_A": 2.15, "neighbours_A": {"Si": [2.34, 2.62, 2.64, 2.87, 2.87], "Ti": [2.41, 2.5]}, "next_atom_beyond_those_A": 3.08, "Voronoi_volume_A3": 15.6, "from_the_nearest_Ti_site_A": 0.75, "Bader_charge_e": -0.87}, "antisites": ["Ti on Si, 2.5 Å from the empty site"], "atoms_between_sites": ["Cl", "Si", "Si"], "element_of_the_empty_site": "Ti", "emptiest_Ti_site_before_it_was_emptied": {"height_A": 0.41, "neighbours_A": {"Si": [2.55, 2.56, 2.6, 2.62, 2.62, 2.66, 2.67, 2.7, 2.74, 2.78], "Ti": [3.14, 3.16, 3.25, 3.25]}, "next_atom_beyond_those_A": 4.14, "Voronoi_volume_A3": 14.0}, "nearest_atom_to_that_site_now_A": 2.2, "Cl_to_that_A": 4.96, "host_atoms_well_off_their_sites": 2, "over_the_lowest_form_eV": {"r²SCAN": 3.18}}], "main_hops": [{"hop": 1, "between_forms": ["one that isn't listed", "one that isn't listed"], "atoms_that_move_A": [["Ti", 3.98]], "Ti_at_the_top": {"height_A": 0.26, "neighbours_A": {"Si": [2.46, 2.47, 2.67, 2.75, 2.76, 3.04], "Ti": [2.88]}, "next_atom_beyond_those_A": 3.09, "Voronoi_volume_A3": 17.8, "Bader_charge_e": 1.24}, "top_over_the_lowest_form_eV": {"r²SCAN": 4.07}}, {"hop": 2, "between_forms": ["C", "one that isn't listed"], "atoms_that_move_A": [["Ti", 3.1]], "Ti_at_the_top": {"height_A": 1.65, "neighbours_A": {"Si": [2.43, 2.49, 2.52, 2.54], "Cl": [2.47]}, "next_atom_beyond_those_A": 2.86, "Voronoi_volume_A3": 16.4, "Bader_charge_e": 1.29}, "top_over_the_lowest_form_eV": {"r²SCAN": 4.07}}, {"hop": 3, "between_forms": ["C", "B"], "atoms_that_move_A": [["Ti", 3.06], ["Si", 1.28], ["Cl", 1.26]], "Cl_at_the_top": {"height_A": 0.79, "neighbours_A": {"Ti": [2.32], "Si": [2.35]}, "next_atom_beyond_those_A": 2.73, "Voronoi_volume_A3": 17.5, "Bader_charge_e": -0.8}, "top_over_its_two_ends_eV": {"r²SCAN": [2.46, 3.1]}, "top_over_the_lowest_form_eV": {"r²SCAN": 4.14}}, {"hop": 4, "between_forms": ["one that isn't listed", "one that isn't listed"], "atoms_that_move_A": [["Ti", 3.01]], "Ti_at_the_top": {"height_A": 1.66, "neighbours_A": {"Si": [2.38, 2.41, 2.48, 2.52]}, "next_atom_beyond_those_A": 2.82, "Voronoi_volume_A3": 16.8, "Bader_charge_e": 1.21}, "top_over_the_lowest_form_eV": {"r²SCAN": 4.65}}, {"hop": 5, "between_forms": ["D", "E"], "atoms_that_move_A": [["Si", 2.25], ["Ti", 2.18], ["Si", 2.14], ["Cl", 1.12]], "Cl_at_the_top": {"height_A": 2.0, "neighbours_A": {"Ti": [2.39, 2.46], "Si": [2.39]}, "next_atom_beyond_those_A": 2.76, "Voronoi_volume_A3": 16.0, "Bader_charge_e": -0.82}, "top_over_its_two_ends_eV": {"r²SCAN": [1.85, 1.55]}, "top_over_the_lowest_form_eV": {"r²SCAN": 4.72}}], "lowest_route_along_[10-1]": {"hops_in_a_repeat": 14, "repeat_A": {"[10-1]": 4.89, "normal to [10-1]": 0.0}, "highest_hop": 3, "migration_barrier_eV": {"r²SCAN": 4.14, "PBEsol": 4.33, "RPBE": 3.84}}, "lowest_route_along_the_normal_to_[10-1]": {"hops_in_a_repeat": 18, "repeat_A": {"[10-1]": 1.38, "normal to [10-1]": 7.48}, "highest_hop": 5, "migration_barrier_eV": {"r²SCAN": 4.72, "PBEsol": 4.75, "RPBE": 4.36}}}], "result": {"in the perfect crystal": {"migration_barrier_eV": {"r²SCAN": 3.66, "PBEsol": 3.9, "RPBE": 3.44}}, "along [10-1]": {"migration_barrier_eV": {"r²SCAN": 4.14, "PBEsol": 4.33, "RPBE": 3.84}}, "along the normal to [10-1]": {"migration_barrier_eV": {"r²SCAN": 4.72, "PBEsol": 4.75, "RPBE": 4.36}}, "segregation_energy_eV_negative_if_bound": {"r²SCAN": -2.0, "PBEsol": -1.92, "RPBE": -1.87}, "easiest_top_over_the_lowest_state_in_the_perfect_crystal_eV": {"r²SCAN": 2.14, "PBEsol": 2.41, "RPBE": 1.97}, "easiest_direction_less_the_perfect_crystal_eV": {"r²SCAN": 0.48, "PBEsol": 0.42, "RPBE": 0.41}, "agreement": "The methods agree on the sign. In r²SCAN, PBEsol and RPBE the migration barrier is higher along the boundary. They span 0.07 eV, or 15% of the largest.", "with_the_segregation_energy_counted": {"about": "That difference plus the segregation energy is the change in the activation energy of the flux that this defect carries, while it's dilute and in equilibrium with the perfect crystal. A strongly bound one soon fills its sites, and then gains less. Another defect may carry more.", "easiest_direction_less_the_perfect_crystal_eV": {"r²SCAN": -1.52, "PBEsol": -1.5, "RPBE": -1.46}, "agreement": "The methods agree on the sign. In r²SCAN, PBEsol and RPBE that flux has a lower activation energy along the boundary. They span 0.06 eV, or 4% of the largest."}, "log10_rates": {"about": "The common logarithm of (kT/h) exp(−E/kT), per second, with that migration barrier as E. The prefactor is assumed, and entropies and correlation are left out, so it may be off by a few powers of ten. It's for a defect that is already there.", "at_100_C": {"easiest direction": {"r²SCAN": -43.0, "PBEsol": -45.6, "RPBE": -39.0, "spread": 6.6}, "perfect crystal": {"r²SCAN": -36.5, "PBEsol": -39.8, "RPBE": -33.6, "spread": 6.2}}, "at_400_C": {"easiest direction": {"r²SCAN": -17.8, "PBEsol": -19.3, "RPBE": -15.6, "spread": 3.7}, "perfect crystal": {"r²SCAN": -14.3, "PBEsol": -16.1, "RPBE": -12.6, "spread": 3.5}}}}, "structures": {"of": "Cl in place of Ti, with one Ti vacancy, at the boundary, relaxed in r²SCAN", "cell_A": [[6.2638, 7.4844, 0.0], [-3.5063, 7.4844, 0.0], [0.0, 0.0, 27.4326]], "boundary_at_z_A": 13.72, "symbols": "Si Si Si Si Si Si Si Si Si Si Si Si Si Si Si Si Ti Ti Ti Ti Ti Ti Ti Ti Si Si Si Si Si Si Si Si Si Si Si Si Si Si Si Si Si Si Si Si Si Si Si Si Si Si Si Si Si Si Si Si Si Si Si Si Si Si Si Si Si Si Si Si Si Si Si Si Si Si Si Si Si Si Si Si Si Si Si Si Si Si Si Si Si Si Si Si Si Si Si Si Si Si Si Si Si Si Si Si Ti Ti Ti Ti Ti Ti Ti Ti Ti Ti Ti Ti Ti Ti Ti Ti Ti Ti Ti Ti Ti Ti Ti Ti Ti Ti Ti Ti Ti Ti Ti Ti Ti Ti Ti Ti Ti Ti Cl", "lowest_form_A": [[5.22, 5.35, 0.4], [2.6, 0.58, 0.45], [0.2, 0.77, 0.92], [3.83, 3.39, 1.12], [1.33, 4.38, 25.55], [2.51, 1.89, 25.68], [2.54, 6.44, 25.9], [4.92, 1.69, 26.01], [6.6, 12.84, 0.4], [3.98, 8.06, 0.45], [1.58, 8.26, 0.92], [5.21, 10.88, 1.12], [2.71, 11.86, 25.55], [3.89, 9.37, 25.68], [3.92, 13.92, 25.9], [6.3, 9.17, 26.01], [1.4, 2.96, 0.41], [2.74, 5.87, 0.96], [4.99, 6.91, 25.63], [3.79, 4.06, 26.09], [2.78, 10.45, 0.41], [4.12, 13.36, 0.96], [6.37, 14.4, 25.63], [5.17, 11.55, 26.09], [2.58, 1.93, 2.66], [1.44, 4.49, 2.73], [3.88, 4.81, 3.23], [2.68, 7.35, 3.3], [1.41, 5.96, 4.96], [3.76, 1.0, 5.0], [1.31, 1.34, 5.51], [5.03, 3.86, 5.57], [3.75, 2.46, 7.22], [2.58, 4.99, 7.28], [5.02, 5.33, 7.8], [2.48, 0.38, 7.86], [2.58, 6.47, 9.49], [4.91, 1.49, 9.57], [2.45, 1.82, 10.08], [1.3, 4.38, 10.06], [4.9, 3.01, 11.84], [3.74, 5.52, 11.86], [3.66, 0.95, 12.3], [1.32, 5.72, 12.2], [2.39, -0.59, 14.13], [3.7, 6.96, 14.08], [6.14, 6.85, 14.4], [2.49, 4.78, 14.68], [3.74, 5.56, 16.51], [4.75, 3.01, 16.27], [2.4, 2.7, 17.02], [3.61, 0.25, 16.93], [4.86, 1.56, 18.65], [2.5, 6.5, 18.74], [4.96, 6.16, 19.25], [1.25, 3.63, 19.29], [2.52, 5.03, 20.94], [3.68, 2.48, 21.02], [1.24, 2.13, 21.52], [3.78, 7.1, 21.59], [3.67, 1.0, 23.25], [1.35, 5.96, 23.28], [3.8, 5.6, 23.78], [4.95, 3.08, 23.84], [3.95, 9.42, 2.66], [2.82, 11.97, 2.73], [5.26, 12.3, 3.23], [4.06, 14.83, 3.3], [2.79, 13.44, 4.96], [5.14, 8.48, 5.0], [2.7, 8.82, 5.51], [6.41, 11.35, 5.57], [5.13, 9.94, 7.21], [3.96, 12.48, 7.28], [6.4, 12.82, 7.79], [3.86, 7.87, 7.86], [3.96, 13.93, 9.5], [6.29, 8.97, 9.57], [3.85, 9.3, 10.1], [2.68, 11.82, 10.1], [6.24, 10.52, 11.68], [5.11, 13.02, 11.95], [5.0, 8.46, 12.46], [2.7, 13.2, 12.2], [2.23, 9.56, 14.15], [3.83, 11.85, 14.8], [7.54, 14.62, 14.31], [4.68, 9.18, 15.07], [5.11, 13.13, 16.4], [6.15, 10.56, 16.56], [3.62, 10.27, 17.08], [5.0, 7.57, 17.13], [6.25, 9.05, 18.67], [3.9, 13.99, 18.74], [6.33, 13.68, 19.19], [2.61, 11.12, 19.33], [3.89, 12.52, 20.94], [5.06, 9.96, 21.03], [2.62, 9.62, 21.51], [5.16, 14.59, 21.58], [5.04, 8.48, 23.25], [2.73, 13.44, 23.29], [5.19, 13.09, 23.77], [6.33, 10.57, 23.84], [5.13, 6.96, 2.62], [5.03, 2.36, 3.23], [2.59, 3.48, 4.98], [3.85, 6.35, 5.54], [0.04, -0.02, 7.26], [1.31, 2.84, 7.83], [3.74, 3.96, 9.54], [5.03, 6.83, 10.12], [1.2, 0.52, 11.95], [2.46, 3.38, 12.4], [4.9, 4.6, 14.1], [1.11, 0.61, 16.32], [1.26, 5.18, 16.94], [3.69, 4.02, 18.71], [2.42, 1.15, 19.24], [6.23, 7.49, 21.0], [4.96, 4.62, 21.56], [2.51, 3.48, 23.24], [1.23, 0.61, 23.86], [6.51, 14.44, 2.62], [6.4, 9.84, 3.23], [3.97, 10.97, 4.98], [5.23, 13.84, 5.54], [1.42, 7.47, 7.26], [2.69, 10.33, 7.84], [5.12, 11.45, 9.52], [6.4, 14.32, 10.14], [2.59, 7.96, 11.86], [3.84, 10.8, 12.49], [6.29, 11.99, 14.12], [2.6, 8.07, 16.35], [2.65, 12.67, 16.93], [5.06, 11.51, 18.72], [3.8, 8.64, 19.25], [7.6, 14.97, 20.99], [6.34, 12.11, 21.54], [3.89, 10.96, 23.24], [2.61, 8.1, 23.87], [11.08, 2.14, 14.09]], "top_of_the_easiest_route_A": [[5.22, 5.35, 0.4], [2.6, 0.58, 0.45], [0.2, 0.77, 0.92], [3.83, 3.39, 1.12], [1.33, 4.38, 25.55], [2.51, 1.89, 25.68], [2.54, 6.44, 25.9], [4.92, 1.69, 26.01], [6.6, 12.84, 0.4], [3.98, 8.06, 0.45], [1.58, 8.26, 0.92], [5.21, 10.88, 1.12], [2.71, 11.86, 25.55], [3.89, 9.37, 25.68], [3.92, 13.92, 25.9], [6.3, 9.17, 26.01], [1.4, 2.96, 0.41], [2.74, 5.87, 0.96], [4.99, 6.91, 25.63], [3.79, 4.06, 26.09], [2.78, 10.45, 0.41], [4.12, 13.36, 0.96], [6.37, 14.4, 25.63], [5.17, 11.55, 26.09], [2.61, 1.95, 2.66], [1.48, 4.5, 2.72], [3.92, 4.84, 3.2], [2.72, 7.37, 3.26], [1.48, 6.0, 4.93], [3.84, 1.04, 4.96], [1.4, 1.38, 5.46], [5.1, 3.92, 5.51], [3.86, 2.51, 7.15], [2.68, 5.06, 7.22], [5.14, 5.42, 7.72], [2.6, 0.45, 7.79], [2.73, 6.53, 9.43], [5.03, 1.59, 9.5], [2.59, 1.93, 9.91], [1.48, 4.47, 10.02], [5.05, 3.22, 11.62], [3.84, 5.44, 11.67], [3.87, 1.1, 12.1], [1.39, 5.73, 12.22], [0.37, 1.72, 14.02], [3.77, 6.66, 13.84], [5.98, 6.42, 14.77], [2.33, 5.07, 14.73], [3.62, 5.58, 16.72], [4.72, 2.77, 16.76], [2.23, 2.61, 17.0], [3.46, 0.09, 17.26], [4.77, 1.46, 18.85], [2.41, 6.42, 18.84], [4.86, 6.1, 19.28], [1.14, 3.55, 19.34], [2.44, 4.97, 20.99], [3.6, 2.43, 21.07], [1.17, 2.1, 21.56], [3.72, 7.05, 21.62], [3.63, 0.96, 23.28], [1.32, 5.93, 23.32], [3.78, 5.58, 23.79], [4.92, 3.07, 23.86], [3.99, 9.43, 2.66], [2.85, 11.99, 2.72], [5.3, 12.32, 3.2], [4.1, 14.85, 3.26], [2.86, 13.49, 4.93], [5.22, 8.54, 4.98], [2.77, 8.88, 5.45], [6.48, 11.4, 5.52], [5.24, 10.02, 7.17], [4.08, 12.55, 7.25], [6.52, 12.9, 7.75], [3.97, 7.94, 7.8], [4.1, 14.04, 9.45], [6.41, 9.09, 9.49], [3.98, 9.44, 9.98], [2.85, 11.98, 10.0], [6.64, 10.61, 11.82], [5.2, 13.14, 11.91], [5.2, 8.62, 12.18], [2.77, 13.27, 12.32], [1.99, 8.41, 14.06], [4.76, 14.72, 14.02], [6.82, 14.29, 15.09], [3.79, 11.66, 14.82], [5.0, 12.96, 16.44], [6.07, 10.43, 16.39], [3.63, 10.17, 16.92], [4.86, 7.63, 17.02], [6.14, 8.99, 18.67], [3.79, 13.93, 18.78], [6.24, 13.57, 19.3], [2.54, 11.07, 19.35], [3.83, 12.47, 20.97], [4.99, 9.92, 21.04], [2.55, 9.58, 21.56], [5.09, 14.55, 21.63], [5.01, 8.46, 23.26], [2.7, 13.42, 23.29], [5.16, 13.07, 23.8], [6.29, 10.55, 23.86], [5.16, 6.98, 2.61], [5.06, 2.38, 3.2], [2.66, 3.53, 4.95], [3.92, 6.41, 5.49], [0.15, 0.05, 7.21], [1.42, 2.92, 7.75], [3.91, 4.04, 9.4], [5.17, 6.95, 10.1], [1.38, 0.59, 11.69], [2.55, 2.44, 13.76], [1.03, 0.48, 16.37], [1.16, 5.09, 17.04], [3.58, 3.94, 18.73], [2.31, 1.09, 19.32], [6.16, 7.45, 21.0], [4.9, 4.57, 21.58], [2.47, 3.45, 23.27], [1.19, 0.59, 23.89], [6.54, 14.46, 2.61], [6.44, 9.87, 3.2], [4.04, 11.02, 4.96], [5.31, 13.88, 5.48], [1.53, 7.53, 7.19], [2.79, 10.41, 7.76], [5.28, 11.56, 9.51], [6.54, 14.42, 10.1], [2.8, 8.01, 11.74], [4.03, 10.94, 12.3], [6.28, 11.95, 14.12], [4.39, 9.02, 14.72], [2.39, 7.94, 16.54], [2.56, 12.59, 17.05], [4.96, 11.43, 18.71], [3.71, 8.58, 19.3], [7.53, 14.92, 21.05], [6.27, 12.06, 21.59], [3.85, 10.94, 23.26], [2.58, 8.07, 23.88], [4.5, 3.43, 14.51]]}, "notes_on_the_results": {"doubts": ["For Cl in place of Ti, with one Ti vacancy, at the boundary: its lowest form has an atom on another element's site, and might come apart. Such forms weren't sought systematically, so other cells may have one that was missed. In r²SCAN, at the relaxations' settings, it lies 0.56 eV under the lowest relaxed form with none, from which its barriers would be that much lower. The relaxed hops of its routes don't pass that form, so its barriers assume equilibrium between the forms, and leaving it may take more.", "For Cl in place of Ti, with one Ti vacancy, at the boundary: its route along [10-1] passes a form with an atom on another element's site, and such routes weren't sought systematically.", "For Cl in place of Ti, with one Ti vacancy, at the boundary: its route along the normal to [10-1] passes a form with an atom on another element's site, and such routes weren't sought systematically.", "For Cl in place of Ti, with one Ti vacancy, at the boundary: its highest hop along the normal to [10-1] moves 4 atoms at once, by 7.7 Å in all, in a cell only 8.3 Å wide, so its barrier may depend on that width.", "For Cl in place of Ti, with one Ti vacancy, in the perfect crystal: its lowest form has an atom on another element's site, and might come apart. Such forms weren't sought systematically, so other cells may have one that was missed. In r²SCAN, at the relaxations' settings, it lies 0.32 eV under the lowest relaxed form with none, from which its barriers would be that much lower. The relaxed hops of its routes don't pass that form, so its barriers assume equilibrium between the forms, and leaving it may take more.", "For Cl in place of Ti, with one Ti vacancy, in the perfect crystal: its route in any direction passes a form with an atom on another element's site, and such routes weren't sought systematically."]}, "run_times": ["search for forms and paths on the learned potential PET-MAD (143 atoms): 6,416 s on 16 vCPUs (Intel Xeon).", "r²SCAN relaxations of forms, paths and saddles in the DFT code, 78 runs (95 to 143 atoms): 48 to 2,339 s each on 8 vCPUs (AMD EPYC, AMD EPYC 9755, Intel Xeon, Intel Xeon 6975P-C).", "search for forms and paths on the learned potential PET-MAD, 21 runs (95 to 143 atoms): 3 to 4,197 s each on 8 vCPUs (AMD EPYC, Intel Xeon).", "r²SCAN single point, with a search for lower electronic states, in the DFT code, 5 runs (143 atoms): 409 to 502 s each on 16 vCPUs (AMD EPYC 9755, Intel Xeon, Intel Xeon 6975P-C).", "r²SCAN single point, with a search for lower electronic states, in the DFT code, 7 runs (143 to 384 atoms): 28 to 75 s each on one H100.", "PBEsol stresses of the perfect crystal, for its lattice, in the DFT code (6 atoms): 76 s on 16 vCPUs (AMD EPYC).", "PBEsol single point, with a search for lower electronic states, in the DFT code, 4 runs (143 to 144 atoms): 19 to 23 s each on one H100.", "RPBE stresses of the perfect crystal, for its lattice, in the DFT code (6 atoms): 59 s on 16 vCPUs (AMD EPYC).", "RPBE single point, with a search for lower electronic states, in the DFT code, 4 runs (143 to 144 atoms): 19 to 27 s each on one H100.", "r²SCAN single point, with a search for lower electronic states, in the DFT code (144 atoms): 28 s on one H200.", "r²SCAN single point, with a search for lower electronic states, in the DFT code, 8 runs (95 to 96 atoms): 278 to 546 s each on 8 vCPUs (AMD EPYC, Intel Xeon).", "PBEsol single point, with a search for lower electronic states, in the DFT code, 3 runs (95 to 96 atoms): 150 to 203 s each on 8 vCPUs (AMD EPYC).", "RPBE single point, with a search for lower electronic states, in the DFT code, 3 runs (95 to 96 atoms): 138 to 174 s each on 8 vCPUs (AMD EPYC).", "r²SCAN relaxation (95 atoms): 53 s on 8 vCPUs (AMD EPYC).", "r²SCAN relaxation (383 atoms): 12 s on one H100."]}